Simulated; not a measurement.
{"formula": "Ag2SiTe3", "space_group": "Cc", "property": "second-order optical susceptibility", "method": {"name": "r²SCAN perturbation theory to third order, for the electrons at low frequency with the ions held, on the structure from r²SCAN+rVV10", "program": "The DFT code, with our own scripts for the figures over directions", "known_error": "In our tests on CdTe, ZnGeP₂, GaAs and ZnO, whose gaps in r²SCAN are under 1.5 eV, the largest entries were 1.2, 1.2, 1.35 and 3.2 times those measured with infrared light (ZnO's by Zu et al., arXiv:2304.14532), and a smaller entry was far rougher."}, "notes": ["The response has local fields but no excitons, and keeps r²SCAN's own gap, which is about 0.7 eV on its k-mesh, though a mesh can miss the band edges.", "d is half of χ⁽²⁾, in Voigt's notation with x along a, y along b and z normal to both. Symmetry, and Kleinman's at low frequency, gives the entries that aren't listed, and all change sign in the inverted crystal.", "A powder's d is Kurtz and Perry's root mean square over orientations, which ignores phase matching. The largest d is a size, without its sign.", "The values leave out spin–orbit coupling.", "The remaining notes are on the crystal's structure and ground state.", "r²SCAN+rVV10 puts Cu's and Ag's filled d levels too high, so such a compound's gap is typically 0.6 to 1.1 eV too narrow, and can close.", "With spin–orbit coupling a gap in r²SCAN+rVV10 is usually too narrow, so it needn't be nearer the real one than the gap without."], "values": {"powder_d_pm_per_V": 239, "largest_d_with_pump_and_harmonic_polarised_alike_pm_per_V": 406, "light_polarised_for_that_d": "at θ = 64° from z and φ = 118° from x", "d_pm_per_V": {"d32": 247, "d12": -224, "d11": 165, "d31": 132, "d33": -90.3, "d13": -51.5}, "refractive_indices_for_light_polarised": {"at θ = 75° from z and φ = 0° from x": 3.149, "along b": 3.29, "along c": 3.408}, "miller_ratio_pm_per_V": 0.255}, "structure": {"cell": {"a": 7.431, "b": 13.48, "c": 7.399, "beta": 105.87}, "sites": [["Ag", "4a", 0, 0.0958, 0], ["Ag", "4a", 0.0325, 0.2654, 0.5385], ["Si", "4a", 0.0421, 0.42, 0.0421], ["Te", "4a", 0.3884, 0.4161, 0.1143], ["Te", "4a", 0.3988, 0.0695, 0.1777], ["Te", "4a", 0.4135, 0.2321, 0.6507]], "relaxed_in": "r²SCAN+rVV10", "starting_structure": "a guess, made by putting other elements into another crystal's structure, and relaxing or resizing it with learned potentials"}, "ground_state": {"method": "r²SCAN+rVV10", "program": "dft", "energy_above_hull_meV_per_atom": 21, "magnetic_order": "none"}, "notes_on_the_results": {"notes": ["Miller's ratio is the powder's d over the cube of the mean linear susceptibility. The run bounds its own numerical error at 0.41 pm/V in an entry of d.", "The remaining notes are on the crystal's structure and ground state.", "Another structure of this formula, one built by analogy with a form of Ag₂SiS₃, in space group P2_1/c, lies 6 meV per atom below the crystal."]}, "run_times": {"this_property": ["r²SCAN DFPT Raman tensors and χ⁽²⁾ with their ground state (12 atoms, 3×3×3 k-mesh, 288-point k-mesh for the density and further k-points of its own for the field's response): 44 min on 16 vCPUs (AMD EPYC)."]}}